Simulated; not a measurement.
{"formula": "Y6MnGe2S14", "space_group": "P3", "property": "band gap and magnetic moments under pressure", "method": {"name": "r²SCAN, from cells of slightly less and more volume with the shape and atoms relaxed, at 0 K", "program": "dft", "known_error": "In our tests of r²SCAN on nine mostly stiff crystals without moments, the gap's dE/d ln V was on average 1.0 eV from the measured one and its dE/dP 7 meV per GPa, though a soft crystal's error per GPa can be many times that, and those tests say nothing of a magnet's slopes."}, "notes": ["The remaining notes are on the crystal's structure and ground state.", "r²SCAN can choose the wrong magnetic order, or give one to a crystal that really has none."], "caution": "Some of these results are doubtful; see the notes after them.", "values": {"gap_slope_with_pressure_meV_per_GPa": 14.4, "gap_slope_with_log_volume_eV": -0.88, "least_direct_gap_slope_with_log_volume_eV": null, "log_moment_slope_with_log_volume": 0.0, "hydrostatic_bulk_modulus_GPa": 61.4}, "structure": {"cell": {"a": 9.789, "c": 5.872}, "sites": [["Y", "3d", 0.1392, 0.358, 0], ["Y", "3d", 0.3607, 0.2219, 0.4924], ["Mn", "1a", 0, 0, 0.6972], ["Ge", "1b", "1/3", "2/3", 0.5789], ["Ge", "1c", "2/3", "1/3", 0.0695], ["S", "1b", "1/3", "2/3", 0.205], ["S", "1c", "2/3", "1/3", 0.6966], ["S", "3d", 0.0993, 0.251, 0.4477], ["S", "3d", 0.0973, 0.5751, 0.7371], ["S", "3d", 0.2501, 0.1492, 0.93], ["S", "3d", 0.521, 0.0976, 0.229]], "relaxed_in": "r²SCAN", "starting_structure": "a guess, made by putting other elements into another crystal's structure, and relaxing or resizing it with learned potentials"}, "ground_state": {"method": "r²SCAN", "program": "dft", "energy_above_hull_meV_per_atom": 0, "band_gap_eV": 1.79, "magnetic_order": "antiferromagnetic"}, "notes_on_the_results": {"notes": ["With 2% less and more volume (steps of 0.02 in ln V), and the shape and atoms relaxed, in the same magnetic order, the pressure changes by +1.28 and −1.18 GPa, which is a bulk modulus of 61.4 GPa. Each 1% of volume changes a by 0.12% and c by 0.75%.", "The r²SCAN gap changes by +15 meV when squeezed and by −20 meV when stretched, so dE/d ln V is −0.88 eV and dE/dP is 14.4 meV per GPa.", "The least direct gap changes by +13 meV when squeezed and by −21 meV when stretched. Those make no single slope. The squeezed side alone gives a dE/d ln V of −0.66 eV and the stretched side −1.07, and neither counts as a result.", "The integral of the spin density's size, which is 0.22 μB per atom, changes by 0.00% when squeezed and by 0.00% when stretched, so d ln m/d ln V is 0.00.", "A slope of under 1 eV in the volume is within the method's error, so even its sign is unsure.", "The remaining notes are on the crystal's structure and ground state.", "Without a U, the gap in r²SCAN of a compound with moments on an open d shell can be several times too narrow."]}, "run_times": {"this_property": ["r²SCAN relaxation in a fixed cell, 5 runs (46 atoms, 4×4×4 k-mesh, spin-polarised): from 2.0 min (3 steps) to 5.6 min (5 steps) on 16 vCPUs, summing to 19 min.", "r²SCAN single point with band energies, 3 runs (46 atoms, 4×4×4 k-mesh, spin-polarised): from 66 s (bands at 15 k-points) to 91 s (bands at 16 k-points) on 16 vCPUs, summing to 3.9 min.", "Together these used 6.0 vCPU-hours."]}}